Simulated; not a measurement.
{"formula": "Ba4Sr2La2Co4O15", "space_group": "Cc", "property": "relaxed structure and formation energy", "method": {"name": "r²SCAN+U (U = 2.3 eV on Co)", "program": "dft", "known_error": "On oxides and halides with a U in our tests, it missed measured formation enthalpies by 0.03 eV per atom and volumes by 1% on average. Its competing phases and elements may have used any of our builds. Put on one zero, their energies agreed within 0.13 meV per atom in nine of ten, but about one magnetic run in fifty ended in another state."}, "notes": ["A learned potential took the relaxation's first steps, and DFT finished it. No distortion of lower symmetry was looked for, except any that an order of spins or orbitals brings, so the crystal may be unstable against one.", "The hull is built from a list of measured and predicted phases of these elements, in the same method. Most of those were relaxed by a learned potential and then loosely by DFT, which in a few left the potential's cell as it was.", "The energies of the metals with a U, and of O₂, F₂ and Cl₂, each have a shift that is fitted to measured formation enthalpies.", "A label such as Ba1 counts that element's sites, in the structure's order.", "Our list of phases has no other structure of this formula, so none was compared.", "The relaxed crystal is itself among the listed phases, one from the Materials Project.", "In our tests on oxides, the gap in r²SCAN with a U missed measured ones by 0.5 eV on average, and was about as often too wide as too narrow.", "r²SCAN+U can choose the wrong magnetic order, or give one to a crystal that really has none."], "caution": "Some of these results are doubtful; see the notes after them.", "structure": {"cell": {"a": 11.759, "b": 20.422, "c": 6.896, "beta": 90.67}, "sites": [["Ba", "4a", 0, 0.0859, 0], ["Ba", "4a", 0.0182, 0.4128, 0.4916], ["Ba", "4a", 0.2629, 0.1745, 0.4997], ["Ba", "4a", 0.2626, 0.3331, 0.1824], ["Sr", "4a", 0.2603, -0.0001, 0.6765], ["Sr", "4a", 0.4747, 0.2616, 0.8384], ["La", "4a", 0.0457, 0.2619, 0.8391], ["La", "4a", 0.2599, 0.4769, 0.8329], ["Co", "4a", 0.0203, 0.4124, 0.0002], ["Co", "4a", 0.2607, 0.1739, 0.0061], ["Co", "4a", 0.262, 0.3326, 0.6434], ["Co", "4a", 0.5001, 0.411, 0.0028], ["O", "4a", 0.0349, 0.1623, 0.6427], ["O", "4a", 0.1182, 0.0418, 0.4122], ["O", "4a", 0.1205, 0.4705, 0.1314], ["O", "4a", 0.1327, 0.3773, 0.83], ["O", "4a", 0.1328, 0.1949, 0.1389], ["O", "4a", 0.1423, 0.2934, 0.5098], ["O", "4a", 0.2593, 0.2479, 0.8343], ["O", "4a", 0.2637, 0.4163, 0.4962], ["O", "4a", 0.2715, 0.0911, 0.9128], ["O", "4a", 0.3831, 0.376, 0.8318], ["O", "4a", 0.3865, 0.2927, 0.4949], ["O", "4a", 0.3958, 0.1944, 0.1467], ["O", "4a", 0.3952, 0.0436, 0.4198], ["O", "4a", 0.3987, 0.4678, 0.1346], ["O", "4a", 0.4937, 0.1634, 0.6325]], "relaxed_in": "r²SCAN+U (U = 2.3 eV on Co)", "before_relaxation": {"source": "a calculated one from the Materials Project", "space_group": "Cc", "cell": {"a": 11.855, "b": 20.577, "c": 6.996, "beta": 90.51}, "sites": [["Ba", "4a", 0, 0.0862, 0], ["Ba", "4a", 0.0188, 0.4133, 0.4959], ["Ba", "4a", 0.2609, 0.1743, 0.4968], ["Ba", "4a", 0.2619, 0.3335, 0.1795], ["Sr", "4a", 0.2607, 0.0002, 0.6802], ["Sr", "4a", 0.4726, 0.2617, 0.8371], ["La", "4a", 0.0449, 0.2622, 0.837], ["La", "4a", 0.26, 0.4764, 0.8337], ["Co", "4a", 0.0203, 0.4124, 0.0037], ["Co", "4a", 0.2592, 0.1747, 0.005], ["Co", "4a", 0.2614, 0.3328, 0.636], ["Co", "4a", 0.4993, 0.4108, 0.0043], ["O", "4a", 0.0311, 0.1632, 0.6447], ["O", "4a", 0.1219, 0.0443, 0.4194], ["O", "4a", 0.1239, 0.4685, 0.1356], ["O", "4a", 0.1308, 0.3776, 0.829], ["O", "4a", 0.1321, 0.1975, 0.1374], ["O", "4a", 0.1407, 0.2938, 0.5091], ["O", "4a", 0.2573, 0.2464, 0.8296], ["O", "4a", 0.2623, 0.4168, 0.4989], ["O", "4a", 0.2667, 0.091, 0.9187], ["O", "4a", 0.385, 0.3776, 0.83], ["O", "4a", 0.3856, 0.2927, 0.4951], ["O", "4a", 0.3935, 0.196, 0.1476], ["O", "4a", 0.3978, 0.0427, 0.4206], ["O", "4a", 0.3987, 0.4679, 0.1374], ["O", "4a", 0.4925, 0.1633, 0.6335]]}}, "values": {"formation_energy_eV_per_atom": -2.559, "energy_above_hull_meV_per_atom": 0, "band_gap_eV": 1.8, "gap_is_direct": false, "least_direct_gap_eV": 1.82, "density_g_per_cm3": 5.93, "volume_Å3_per_atom": 15.33, "magnetic_order": "ferrimagnetic", "kind_of_order_is_decided_in_this_method": false, "net_moment_μB_per_formula_unit": 8.0, "dimensions_of_bonding": 3, "is_polar": true, "nearest_neighbours_Å": {"Co–O": 1.81, "La–O": 2.37, "Sr–O": 2.46, "Ba–O": 2.72}, "neighbours": {"Ba1 and Ba3": "10 O at 2.75 to 3.32 Å", "Ba2": "10 O at 2.78 to 3.42 Å and 5 Co at 3.39 to 3.57 Å", "Ba4": "12 O at 2.72 to 3.28 Å and 1 Co at 3.18 Å [BaO₁₂ cuboctahedron]", "Sr1": "6 O at 2.46 to 2.61 Å [SrO₆ octahedron, angles 74 to 105°]", "Sr2": "8 O at 2.47 to 2.70 Å", "La1 and La2": "8 O at 2.37 to 2.67 Å", "Co1, Co2 and Co4": "4 O at 1.81 to 1.94 Å [CoO₄ tetrahedron, angles 94 to 124°]", "Co3": "6 O at 1.85 to 2.20 Å [CoO₆ octahedron, uneven bonds, angles 86 to 97°]", "O1, O5 and O15": "1 Co at 1.82 to 1.83 Å, 1 La at 2.45 to 2.67 Å, 1 Sr at 2.47 to 2.70 Å and 3 Ba at 2.86 to 3.22 Å", "O2, O9 and O13": "1 Co at 1.81 Å, 2 Sr at 2.46 to 2.61 Å and 3 Ba at 2.95 to 3.42 Å", "O3 and O14": "1 Co at 1.89 to 1.90 Å, 2 La at 2.39 to 2.65 Å and 3 Ba at 2.83 to 3.28 Å", "O4": "2 Co at 1.92 and 2.20 Å (177° apart), 2 La at 2.52 and 2.57 Å and 2 Ba at 2.78 and 2.99 Å", "O6 and O11": "1 Co at 1.85 to 1.97 Å, 1 Sr at 2.55 to 2.65 Å, 1 La at 2.44 to 2.63 Å and 3 Ba at 2.72 to 2.84 Å", "O7": "2 Co at 1.92 and 2.17 Å (178° apart), 1 La at 2.53 Å, 1 Sr at 2.55 Å and 2 Ba at 2.75 and 2.96 Å", "O8": "1 Co at 1.99 Å, 2 La at 2.46 and 2.63 Å and 3 Ba (1 at 2.75, 1 at 2.78 and 1 at 2.89 Å)", "O10": "2 Co at 1.94 and 2.11 Å (176° apart), 1 La at 2.52 Å, 1 Sr at 2.57 Å and 2 Ba at 2.79 and 2.95 Å", "O12": "1 Co at 1.90 Å, 1 La at 2.37 Å, 1 Sr at 2.70 Å and 3 Ba (1 at 2.84, 1 at 2.94 and 1 at 3.25 Å)"}, "shortest_distances_of_other_pairs_Å": {"Sr–Co": 3.18, "La–Co": 3.22, "Sr–Sr": 3.45, "La–La": 3.58, "Sr–La": 3.58, "Ba–Sr": 3.72, "Ba–La": 3.75, "Ba–Ba": 3.9}, "lowest_mixture_of_other_formulas": [{"formula": "Ba6La2Co4O15", "space_group": "Cc", "share_of_atoms": 0.667, "formation_energy_eV_per_atom": -2.52, "structure_is_from": "the Materials Project"}, {"formula": "SrLaCoO4", "space_group": "C2/m", "share_of_atoms": 0.173, "formation_energy_eV_per_atom": -2.724, "structure_is_from": "our own calculations"}, {"formula": "Sr3Co2O6", "space_group": "R-3c", "share_of_atoms": 0.136, "formation_energy_eV_per_atom": -2.286, "structure_is_from": "the Materials Project"}, {"formula": "SrO", "space_group": "Fm-3m", "share_of_atoms": 0.025, "formation_energy_eV_per_atom": -3.05, "structure_is_from": "the Materials Project"}], "energy_above_that_mixture_meV_per_atom": -22}, "notes_on_the_results": {"notes": ["Through its 10 to 12 O, each Ba shares faces with 1 to 3 Ba, 2 to 3 Sr, 2 to 4 La and 1 to 5 Co, edges with 0 to 4 Ba, 0 to 1 Sr and 0 to 4 Co, and corners with 7 to 9 Ba, 1 to 2 Sr and 1 to 2 La. Through its 6 O, Sr1 shares faces with 3 Ba and 2 Sr, edges with 3 Ba, and corners with 3 Ba and 6 Co. Through its 8 O, Sr2 shares faces with 6 Ba, 2 La and 1 Co, edges with 2 Co, and corners with 3 Ba, 2 La and 3 Co. Through its 8 O, La1 shares faces with 6 Ba, 2 Sr and 1 Co, edges with 2 Co, and corners with 3 Ba, 1 Sr, 1 La and 3 Co. Through its 8 O, La2 shares faces with 6 Ba, 2 La and 1 Co, edges with 2 Co, and corners with 3 Ba, 1 Sr, 1 La and 3 Co. Through its 4 to 6 O, each Co shares faces with 1 to 5 Ba, 0 to 1 Sr and 0 to 2 La, edges with 0 to 4 Ba, 0 to 1 Sr and 0 to 2 La, and corners with 1 to 3 Sr, 1 to 2 La and 1 to 3 Co (Co–O–Co 176 to 178°).", "The formation energy is relative to bcc Ba, fcc Sr (ferromagnetic in r²SCAN, unlike the real metal; the moments lower that metal by about 8 meV per Sr atom), double hcp La, Co's fitted energy and O₂'s fitted energy.", "The magnetic order is undecided, since the lowest states are too close to rank with confidence.", "Occupations of the d shells' natural orbitals, out of 1 for each spin, with U = 2.3 eV on Co: Co1, majority 1.00 × 2, 0.99 × 3 and minority 0.99, 0.35, 0.31, 0.22, 0.18; Co2, majority 1.00 × 2, 0.99 × 3 and minority 0.99, 0.35, 0.32, 0.22, 0.18; Co3, majority 1.00 × 3, 0.99 × 2 and minority 0.99, 0.40, 0.29, 0.16, 0.15; Co4, majority 1.00 × 2, 0.99 × 3 and minority 0.99, 0.34, 0.33, 0.22, 0.18.", "The electrons with a U may settle in several states, and this is the lowest that a search found in this cell.", "The band gap is indirect, from Γ to the zone-boundary point k = (0, 1, 0). Both edges of the gap belong to the minority spin. The least direct gap within one spin lies at the zone-boundary point k = (0, 1, 0). Here k is in the reciprocal axes of the conventional cell."]}, "run_times": {"relaxation_and_ground_state": ["The learned potential PET-OMat, first guess at the structure, which DFT may not use (54 atoms): 9 s on 4 vCPUs (Intel Xeon).", "r²SCAN+U single point, 5 runs (spin-polarised): from 60 s (54 atoms, 12 k-points, light settings) to 4.1 min (108 atoms, 6 k-points, light settings) on 4 vCPUs (Intel Xeon), summing to 14 min.", "r²SCAN+U single point, 72 runs: from 14 s (54 atoms, 12 k-points, light settings) to 2.6 min (108 atoms, 24 k-points, spin-polarised) on 16 vCPUs, summing to 62 min.", "r²SCAN+U single point (54 atoms, 48 k-points, spin-polarised): 8 s on one H100 GPU.", "r²SCAN+U search for the lowest filling of the orbitals, 2 runs (54 atoms, 6 k-points, spin-polarised, light settings): 71 s to 11 min each on 16 vCPUs.", "r²SCAN+U relaxation (54 atoms, 12 k-points, spin-polarised, 8 steps): 7.3 min on 4 vCPUs (Intel Xeon Platinum 8488C).", "r²SCAN+U relaxation, 2 runs (spin-polarised, 7 steps): 66 s (54 atoms, 12 k-points) and 4.7 min (108 atoms, 6 k-points) on 16 vCPUs.", "r²SCAN+U single point with band energies, 2 runs (54 atoms, 48 k-points, spin-polarised): 5.0 min (bands at 29 k-points) and 8.3 min (bands at 42 k-points) on 16 vCPUs (Intel Xeon).", "Together these used 26 vCPU-hours and 8 s of an H100."]}}